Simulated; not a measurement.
{"formula": "Rb2NaRuF6", "space_group": "Fm-3m", "property": "electric field gradients and quadrupole couplings", "method": {"name": "r²SCAN", "program": "dft", "known_error": "In our tests on 74 crystals, none a known magnet or with a U, 83 quadrupole couplings lay typically 10% from the measured ones, but small ones can be far off, and in four salts with nearly degenerate d orbitals Fe's Mössbauer splittings were mostly 1.6 to 3 times too large."}, "notes": ["The gradients are for atoms at rest. Vzz is the tensor's principal value of largest size. A coupling is the size of eQVzz/h, for the isotope's tabulated quadrupole moment Q (Stone, IAEA, INDC(NDS)-0833, 2021).", "The remaining notes are on the crystal's structure and ground state.", "r²SCAN can choose the wrong magnetic order, or give one to a crystal that really has none."], "caution": "The crystal's structure or ground state is in some doubt; see the notes after the results.", "structure": {"cell": {"a": 8.502}, "sites": [["Rb", "8c", 0.25, 0.25, 0.25], ["Na", "4a", 0, 0, 0], ["Ru", "4b", 0.5, 0.5, 0.5], ["F", "24e", 0.2642, 0, 0]], "relaxed_in": "r²SCAN", "starting_structure": "a calculated one from the Materials Project"}, "values": {"sites": {"Rb": {"Vzz_1e21_V_per_m2": 0.94, "asymmetry": 0.0, "isotope": "87Rb", "quadrupole_coupling_size_MHz": 3.03, "highest_NQR_line_MHz": 1.51}, "Na": {"Vzz_1e21_V_per_m2": -0.196, "asymmetry": 0.02, "isotope": "23Na", "quadrupole_coupling_size_MHz": 0.493, "highest_NQR_line_MHz": 0.246}, "Ru": {"Vzz_1e21_V_per_m2": -23.8, "asymmetry": 0.0, "isotope": "101Ru", "quadrupole_coupling_size_MHz": 265, "highest_NQR_line_MHz": 79.6}, "F": {"Vzz_1e21_V_per_m2": 11.7, "asymmetry": 0.0, "Vzz_axis": "along ⟨100⟩"}}}, "ground_state": {"method": "r²SCAN", "program": "dft", "energy_above_hull_meV_per_atom": 0, "magnetic_order": "antiferromagnetic", "kind_of_order_is_decided_in_this_method": false}, "notes_on_the_results": {"notes": ["Among the atoms of F, Vzz lies along 3 different directions.", "By Löwdin's projections, F's p orbital along the axis of Vzz holds 1.79 electrons, and the two across it 1.97 each on average. These counts move charge from anions to cations, so they compare only between sites with like neighbours, and to about 0.03 electron. In our tests an imbalance of under 0.2 electron followed the gradient poorly.", "The gradients are those of the magnetic state, whose order, uneven filling of the orbitals or slight distortion can give a site a gradient or an asymmetry that the structure's symmetry forbids. Where it makes a site's atoms differ, the largest is given. Vzz runs from +11.2 to +11.7 at F. An NQR line leaves out the hyperfine field of that order, which would split it.", "The remaining notes are on the crystal's structure and ground state.", "The magnetic order is undecided, since the lowest states are too close to rank with confidence.", "A distortion to a lower symmetry strains the crystal by up to 1.1% and shifts atoms by up to 0.02 Å, which is averaged out in the structure that is given.", "Without a U, the gap in r²SCAN of a compound with moments on an open d shell can be several times too narrow.", "The ground state leaves out spin–orbit coupling, which is strong on Ru, and can change or remove the moments, and with them the order and any gap."]}, "run_times": {"this_property": ["r²SCAN single point with electric field gradients (20 atoms, 144 k-points, spin-polarised): 28 s on 16 vCPUs (Intel Xeon).", "r²SCAN single point (20 atoms, 144 k-points, spin-polarised): 29 s on 16 vCPUs (Intel Xeon).", "Together these used 15 vCPU-minutes."]}}